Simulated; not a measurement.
{"formula": "NaFe3(PO4)3", "space_group": "C2/c", "property": "relaxed structure and formation energy", "method": {"name": "r²SCAN+U (U = 2.5 eV on Fe)", "program": "dft", "known_error": "On oxides and halides with a U in our tests, it missed measured formation enthalpies by 0.03 eV per atom and volumes by 1% on average. Its competing phases and elements may have used one too. Put on one zero, their energies agreed within 0.13 meV per atom in nine of ten, but about one magnetic run in fifty ended in another state."}, "notes": ["DFT took every step of the relaxation. No distortion of lower symmetry was looked for, except any that an order of spins or orbitals brings, so the crystal may be unstable against one.", "The hull is built from a list of measured and predicted phases of these elements, in the same method. Most of those were relaxed by a learned potential and then loosely by DFT, which in a few left the potential's cell as it was.", "The energies of the metals with a U, and of O₂, F₂ and Cl₂, each have a shift that is fitted to measured formation enthalpies.", "A label such as Fe1 counts that element's sites, in the structure's order.", "The formation energy is relative to bcc Na, Fe's fitted energy, black P (measured enthalpies usually start from red P or else from white P, which lies higher) and O₂'s fitted energy.", "Our list of phases has no other structure of this formula, so none was compared.", "Its gap is called direct or indirect in the zone of the magnetic cell, which is twice as large as the crystal's primitive cell and folds its bands.", "In our tests on oxides, the gap in r²SCAN with a U missed measured ones by 0.5 eV on average, and was about as often too wide as too narrow.", "r²SCAN+U can choose the wrong magnetic order, or give one to a crystal that really has none."], "values": {"formation_energy_eV_per_atom": -2.22, "energy_above_hull_meV_per_atom": 36, "band_gap_eV": 0.62, "gap_is_direct": true, "least_direct_gap_eV": 0.62, "density_g_per_cm3": 3.72, "volume_Å3_per_atom": 11.16, "magnetic_order": "antiferromagnetic", "kind_of_order_is_decided_in_this_method": true, "net_moment_μB_per_formula_unit": 0.0, "dimensions_of_bonding": 3, "is_polar": false, "nearest_neighbours_Å": {"P–O": 1.51, "Fe–O": 1.92, "Na–O": 2.3}, "neighbours": {"Na": "10 O (6 at 2.30 to 2.58 and 4 at 3.21 Å) [2 more O at 3.60 Å]", "Fe1 and Fe2": "6 O at 1.92 to 2.14 Å [FeO₆ octahedron, uneven bonds, angles 75 to 112°]", "P1 and P2": "4 O at 1.51 to 1.59 Å", "O1": "1 P at 1.59 Å, 2 Fe at 2.11 and 2.13 Å and 1 Na at 3.21 Å", "O2 and O3": "1 P at 1.51 to 1.52 Å and 1 Fe at 1.92 to 1.94 Å (P–O–Fe 127 to 135°)", "O4": "1 P at 1.54 Å, 1 Fe at 2.08 Å and 2 Na at 2.30 and 2.47 Å", "O5": "1 P at 1.57 Å, 2 Fe at 2.13 and 2.14 Å and 1 Na at 2.58 Å", "O6": "1 P at 1.54 Å and 2 Fe at 2.06 and 2.12 Å"}, "shortest_distances_of_other_pairs_Å": {"Fe–Fe": 2.95, "Na–P": 3.04, "Na–Na": 3.24, "Na–Fe": 3.33}, "lowest_mixture_of_other_formulas": [{"formula": "Fe7(PO4)6", "space_group": "P-1", "share_of_atoms": 0.531, "formation_energy_eV_per_atom": -2.199, "structure_is_from": "the Materials Project"}, {"formula": "Na3Fe3(PO4)4", "space_group": "C2/c", "share_of_atoms": 0.373, "formation_energy_eV_per_atom": -2.326, "structure_is_from": "the Materials Project"}, {"formula": "Na2Fe3(PO4)3", "space_group": "C2/c", "share_of_atoms": 0.096, "formation_energy_eV_per_atom": -2.296, "structure_is_from": "the Materials Project"}], "energy_above_that_mixture_meV_per_atom": 36}, "measured": ["Measured at an unlisted temperature: a = 11.998 Å, b = 12.328 Å, c = 6.500 Å and β = 114.19° (Corbin et al., Inorganic Chemistry, 1986; COD 9012514). The relaxed volume is 3.3% smaller. In the measured cell, the relaxed fractional coordinates put the farthest atom 0.35 Å from its measured place. One Fe atom's 6 nearest O in the measured crystal lie at a mean of 2.17 Å, and in the relaxed one the same atoms lie at a mean of 2.07 Å. Either the calculation or the measurement may be at fault, since published coordinates are often much less sure than the cell.", "Measured: volume 11.54 Å³/atom (diffraction)."], "structure": {"cell": {"a": 11.592, "b": 12.354, "c": 6.477, "beta": 113.94}, "sites": [["Na", "4e", 0, 0.0008, 0.25], ["Fe", "4e", 0, 0.7152, 0.25], ["Fe", "8f", 0.2156, 0.1621, 0.6182], ["P", "4e", 0, 0.3125, 0.25], ["P", "8f", 0.2258, 0.1115, 0.1103], ["O", "8f", 0.0379, 0.2385, 0.4675], ["O", "8f", 0.1109, 0.3813, 0.2667], ["O", "8f", 0.1355, 0.3902, 0.851], ["O", "8f", 0.165, 0.0002, 0.1008], ["O", "8f", 0.1464, 0.1662, 0.8766], ["O", "8f", 0.2112, 0.1788, 0.2989]], "relaxed_in": "r²SCAN+U (U = 2.5 eV on Fe)", "before_relaxation": {"source": "a measured one from the Crystallography Open Database", "space_group": "C2/c", "cell": {"a": 11.998, "b": 12.328, "c": 6.5, "beta": 114.19}, "sites": [["Na", "4e", 0, 0.0291, 0.25], ["Fe", "4e", 0, 0.7167, 0.25], ["Fe", "8f", 0.211, 0.16, 0.6279], ["P", "4e", 0, 0.3197, 0.25], ["P", "8f", 0.2163, 0.1113, 0.1138], ["O", "8f", 0.0348, 0.2483, 0.4619], ["O", "8f", 0.107, 0.3941, 0.2679], ["O", "8f", 0.1451, 0.4085, 0.8436], ["O", "8f", 0.1544, 0.0025, 0.1013], ["O", "8f", 0.154, 0.1714, 0.8893], ["O", "8f", 0.2145, 0.1795, 0.3072]]}}, "notes_on_the_results": {"notes": ["An atom of Fe has a shortest bond of 1.94 Å, against 2.12 in the starting structure.", "Through its 10 O, Na shares faces with 2 Fe, edges with 2 Na, 3 Fe and 5 P, and corners with 4 Fe. Through its 6 O, Fe1 shares edges with 1 Na and 2 Fe, and corners with 2 Na and 6 P. Through its 6 O, Fe2 shares a face with 1 Na, edges with 1 Na and 2 Fe, and corners with 1 Na and 6 P. Through its 4 O, P1 shares an edge with 1 Na, and corners with 6 Fe. Through its 4 O, P2 shares edges with 2 Na, and corners with 6 Fe.", "The relaxed crystal is itself among the listed phases, one from the Materials Project, and the Materials Project or the COD lists a sample in its space group.", "Occupations of the d shells' natural orbitals, out of 1 for each spin, with U = 2.5 eV on Fe: Fe1, majority 1.00 × 2, 0.99 × 3 and minority 0.22, 0.21, 0.10 × 2, 0.09; Fe2, majority 1.00 × 3, 0.99 × 2 and minority 0.54, 0.18, 0.12, 0.06 × 2."]}, "run_times": {"relaxation_and_ground_state": ["The learned potential PET-OMat, first guess at the structure, which DFT may not use (38 atoms): 15 s on 4 vCPUs (AMD EPYC).", "r²SCAN+U single point, 47 runs: from 10 s (38 atoms, 24 k-points, spin-polarised) to 96 s (76 atoms, 48 k-points, spin-polarised) on 16 vCPUs, summing to 30 min.", "r²SCAN+U single point, 10 runs (38 atoms, spin-polarised): from 26 s (12 k-points, light settings) to 23 min (90 k-points) on 4 vCPUs, summing to 42 min.", "r²SCAN+U single point (38 atoms, 96 k-points, spin-polarised): 4 s on one H100 GPU.", "r²SCAN+U search for the lowest filling of the orbitals, 3 runs (38 atoms, 12 k-points, spin-polarised, light settings): 1.9 to 5.2 min each on 4 vCPUs, summing to 11 min.", "r²SCAN+U relaxation, 2 runs (spin-polarised): 6 s (38 atoms, 45 k-points, 8 steps) and 7 s (76 atoms, 48 k-points, 4 steps) on one H100 GPU.", "r²SCAN+U relaxation, 3 runs (38 atoms, spin-polarised): from 22 s (48 k-points, 3 steps) to 74 s (45 k-points, 6 steps) on 16 vCPUs (AMD EPYC), summing to 2.1 min.", "r²SCAN+U single point (38 atoms, 48 k-points, light settings): 21 s on 16 vCPUs (AMD EPYC).", "r²SCAN+U single point with band energies (76 atoms, 48 k-points, bands at 130 k-points, spin-polarised): 8.4 min on 16 vCPUs (Intel Xeon).", "r²SCAN+U single point with band energies (76 atoms, 48 k-points, bands at 63 k-points, spin-polarised): 7 s on one H100 GPU.", "Together these used 14 vCPU-hours and 24 s of an H100."]}}